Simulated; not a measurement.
{"material": "NaNbO₃/KTaO₃ on NaNbO₃(001)", "family": "junctions of perovskite oxides", "design": {"substrate": "NaNbO3", "face": "001", "first": "NaNbO3", "second": "KTaO3"}, "junction": "NaNbO₃/KTaO₃ on NaNbO₃(001)", "structure": "perovskite", "substrate": "NaNbO₃", "face": "(001)", "method": {"program": "dft", "version": "0.2.0 for most permittivities and relaxations of superlattices", "settings": "PAW at 520 eV. Each layer is relaxed in r²SCAN as a strained bulk crystal. Its band edges are those of a dielectric-dependent hybrid, which is PBE0 with its share of exact exchange set once to the inverse of the layer's electronic permittivity in r²SCAN. r²SCAN adds the shifts from a finer k-mesh and from spin–orbit coupling. The potentials at the atoms of an r²SCAN superlattice line up the two layers, whose middles are held while the interfaces relax, and the barriers are the mean of its two interfaces'."}, "check_against_measurements": {"summary": "The barrier for holes was compared with five measured junctions (Schafranek et al., 2011; Treske et al., 2015; Baniecki et al., 2017; Kim et al., 2019; Hoffmann et al., 2026), which are too few for a verdict. Two of the five are photoemission values that their authors think 0.3 and 0.4 eV too small, and two more junctions were left out since laboratories disagree. Its mean error was 0.58 eV in a value, more than the measured values' mean size of 0.34 eV, and 0.43 eV in a change between two junctions, which beats predicting no change (0.73 eV) only through one of the five. Two barriers calculated as 1.1 eV were measured as 0.16 and 0.30 eV, and one calculated as −0.54 eV as 0.15 eV. HSE06, which hadn't been chosen beforehand, did better on the same five, with 0.37 eV in a value and 0.16 eV in a change. The barrier for electrons did worse than predicting no change, with a mean error of 1.2 eV on six junctions, whose values were derived from valence offsets and gaps, or from tunnelling fits that their authors call underestimates (Kim et al., 2017 and 2019; Cho et al., 2021). Alloys and the gaps are unchecked.", "properties": {"barrier for holes": {"bar": "missed, with too few cases, an error in a change of 0.43 eV, against a bar of 0.35 and 0.73 for predicting no change, and an error in a value of 0.58 eV, against a bar of 0.17", "least_change_taken_as_resolved": "0.75 eV"}}, "failed": {"barrier for electrons": "an error in a change of 0.83 eV, against a bar of 0.13 and 0.27 for predicting no change"}}, "warnings": "An alloy is one small ordered cell, the interfaces are undoped, and the atoms don't vibrate. Whether a layer could be grown, or would relax its strain, separate or take another structure, is untested. Each bulk layer keeps a centre of inversion, so a ferroelectric is calculated unpolarised. The superlattice's free planes can polarise. In five junctions with a titanate, barring their moves in the plane changed the r²SCAN line-up by up to 0.05 eV. Relaxed in the DFT code's r²SCAN, eleven alloys' lattice constants lay from 0.1% below to 0.8% above the interpolated ones, so an alloy's strains can be out by that much. Two B cations in equal amounts are in rock-salt order, whose gap may be far from a random alloy's. The layers share an AO plane at one interface and a BO₂ plane at the other, and the barriers are the mean of the two. Those planes leave no charge even where the cations' valences differ, so any electron gas is left out.", "definitions": "The barrier for electrons is the second layer's conduction edge less the first's, and that for holes is the first's valence edge less the second's. Of the four methods, the last is the result, and the only one that the check against measurements speaks of. The substrate only sets the lattice in the plane. Strain is positive under tension, against a lattice that in an alloy is interpolated linearly between calculated ones.", "barriers_from_the_first_layer_into_the_second_eV": {"r²SCAN": {"electrons": 0.299, "holes": -0.098}, "HSE06": {"electrons": 0.346, "holes": -0.092}, "dielectric-dependent hybrid": {"electrons": 0.404, "holes": 0.058}, "that hybrid with spin–orbit coupling": {"electrons": 0.28, "holes": 0.057}}, "calculated_alignment": "between straddling and staggered, as one barrier is under 0.1 eV", "layers": [{"material": "NaNbO₃", "is_an_ordered_model_of_an_alloy": false, "strains_along_the_cell_vectors_in_the_plane_percent": [0.0, 0.0], "principal_strains_in_the_plane_percent": [0.0, 0.0], "strain_along_the_growth_percent": 0.15, "mean_bonds_A": {"Nb–O": 1.984}, "mean_B_O_B_angles_degrees": {"in the plane": 156.2, "across the plane": 157.5}, "electronic_permittivity_r2scan": 5.57, "share_of_exact_exchange": 0.18, "orbitals_of_the_edges_r2scan": {"valence": {"O 2p": 0.995}, "conduction": {"O 2p": 0.02, "Nb 4d": 0.98}}, "gap_eV": {"r²SCAN": 2.491, "HSE06": 3.401, "dielectric-dependent hybrid": 3.551, "that hybrid with spin–orbit coupling": 3.531}, "structure_before_relaxing_A": {"symbols": ["O", "O", "O", "O", "O", "O", "O", "O", "O", "O", "O", "O", "Nb", "Nb", "Nb", "Nb", "Na", "Na", "Na", "Na"], "cell": [[5.492, 0.0, 0.0], [0.0, 5.492, 0.0], [0.0, 0.0, 7.767]], "positions": [[1.2357, 1.5103, -0.194172], [3.9817, 1.2357, 0.194172], [1.5103, 4.2563, -0.194172], [4.2563, 3.9817, 0.194172], [0.274605, 0.0, 1.94175], [2.471395, 2.746, 1.94175], [1.2357, 1.5103, 4.077672], [3.9817, 1.2357, 3.689328], [1.5103, 4.2563, 4.077672], [4.2563, 3.9817, 3.689328], [-0.274605, 0.0, 5.82525], [3.020605, 2.746, 5.82525], [0.0, 0.0, 0.0], [2.746, 2.746, 0.0], [0.0, 0.0, 3.8835], [2.746, 2.746, 3.8835], [2.746, 0.0, 1.94175], [0.0, 2.746, 1.94175], [2.746, 0.0, 5.82525], [0.0, 2.746, 5.82525]]}, "structure_after_relaxing_A": {"symbols": ["O", "O", "O", "O", "O", "O", "O", "O", "O", "O", "O", "O", "Nb", "Nb", "Nb", "Nb", "Na", "Na", "Na", "Na"], "cell": [[5.492, 0.0, 0.0], [0.0, 5.492, 0.0], [0.0, 0.0, 7.778423]], "positions": [[1.157296, 1.586219, 7.504039], [3.903296, 1.159781, 0.274384], [1.588704, 4.332219, 7.504039], [4.334704, 3.905781, 0.274384], [0.378825, 0.0788, 1.944606], [2.367175, 2.8248, 1.944606], [1.157296, 1.586219, 4.163596], [3.903296, 1.159781, 3.614827], [1.588704, 4.332219, 4.163596], [4.334704, 3.905781, 3.614827], [5.113175, -0.0788, 5.833817], [3.124825, 2.6672, 5.833817], [0.0, 0.0, 0.0], [2.746, 2.746, 0.0], [0.0, 0.0, 3.889212], [2.746, 2.746, 3.889212], [2.76363, -0.13795, 1.944606], [-0.01763, 2.60805, 1.944606], [2.72837, 0.13795, 5.833817], [0.01763, 2.88395, 5.833817]]}}, {"material": "KTaO₃", "is_an_ordered_model_of_an_alloy": false, "strains_along_the_cell_vectors_in_the_plane_percent": [-2.68, -2.68], "principal_strains_in_the_plane_percent": [-2.68, -2.68], "strain_along_the_growth_percent": 1.03, "mean_bonds_A": {"Ta–O": 1.966}, "mean_B_O_B_angles_degrees": {"in the plane": 180.0, "across the plane": 180.0}, "electronic_permittivity_r2scan": 4.85, "share_of_exact_exchange": 0.206, "orbitals_of_the_edges_r2scan": {"valence": {"O 2p": 0.999}, "conduction": {"Ta 5d": 1.0}}, "gap_eV": {"r²SCAN": 2.692, "HSE06": 3.655, "dielectric-dependent hybrid": 4.013, "that hybrid with spin–orbit coupling": 3.868}, "structure_before_relaxing_A": {"symbols": ["O", "O", "O", "O", "O", "O", "O", "O", "O", "O", "O", "O", "Ta", "Ta", "Ta", "Ta", "K", "K", "K", "K"], "cell": [[5.492, 0.0, 0.0], [0.0, 5.492, 0.0], [0.0, 0.0, 8.110929]], "positions": [[1.2357, 1.5103, -0.202784], [3.9817, 1.2357, 0.202784], [1.5103, 4.2563, -0.202784], [4.2563, 3.9817, 0.202784], [0.274586, 0.0, 2.027732], [2.471414, 2.746, 2.027732], [1.2357, 1.5103, 4.258248], [3.9817, 1.2357, 3.852681], [1.5103, 4.2563, 4.258248], [4.2563, 3.9817, 3.852681], [-0.274586, 0.0, 6.083197], [3.020586, 2.746, 6.083197], [0.0, 0.0, 0.0], [2.746, 2.746, 0.0], [0.0, 0.0, 4.055465], [2.746, 2.746, 4.055465], [2.746, 0.0, 2.027732], [0.0, 2.746, 2.027732], [2.746, 0.0, 6.083197], [0.0, 2.746, 6.083197]]}, "structure_after_relaxing_A": {"symbols": ["O", "O", "O", "O", "O", "O", "O", "O", "O", "O", "O", "O", "Ta", "Ta", "Ta", "Ta", "K", "K", "K", "K"], "cell": [[5.492, 0.0, 0.0], [0.0, 5.492, 0.0], [0.0, 0.0, 8.061995]], "positions": [[1.372718, 1.373282, 8.062051], [4.118718, 1.372718, -5.6e-05], [1.373282, 4.119282, 8.062051], [4.119282, 4.118718, -5.6e-05], [-6.4e-05, 8e-06, 2.015499], [2.746064, 2.746008, 2.015499], [1.372718, 1.373282, 4.030942], [4.118718, 1.372718, 4.031053], [1.373282, 4.119282, 4.030942], [4.119282, 4.118718, 4.031053], [5.492064, -8e-06, 6.046496], [2.745936, 2.745992, 6.046496], [0.0, -0.0, 0.0], [2.746, 2.746, 0.0], [0.0, -0.0, 4.030998], [2.746, 2.746, 4.030998], [2.746003, -1e-06, 2.015499], [-3e-06, 2.745999, 2.015499], [2.745997, 1e-06, 6.046496], [3e-06, 2.746001, 6.046496]]}}], "superlattice": {"thicknesses_A": {"KTaO₃": 22.2, "NaNbO₃": 25.3}, "atoms_held": [1, 3, 6, 8, 11, 14, 17, 20, 23, 26, 29, 31, 34, 36, 39, 42, 45, 48, 51, 53, 56, 59, 63, 66, 70, 73, 76, 79, 82, 85, 89, 92, 95, 98, 102, 105, 108, 111, 115, 118], "structure_before_relaxing_A": {"symbols": ["O", "O", "O", "O", "O", "O", "O", "O", "O", "O", "O", "O", "O", "O", "O", "O", "O", "O", "O", "O", "O", "O", "O", "O", "O", "O", "O", "O", "O", "O", "O", "O", "O", "Ta", "Ta", "Ta", "Ta", "Ta", "Ta", "Ta", "Ta", "Ta", "Ta", "Ta", "K", "K", "K", "K", "K", "K", "K", "K", "K", "K", "K", "O", "O", "O", "O", "O", "O", "O", "O", "O", "O", "O", "O", "O", "O", "O", "O", "O", "O", "O", "O", "O", "O", "O", "O", "O", "O", "O", "O", "O", "O", "O", "O", "O", "O", "O", "O", "O", "O", "O", "Nb", "Nb", "Nb", "Nb", "Nb", "Nb", "Nb", "Nb", "Nb", "Nb", "Nb", "Nb", "Nb", "Na", "Na", "Na", "Na", "Na", "Na", "Na", "Na", "Na", "Na", "Na", "Na", "Na"], "cell": [[5.492, 0.0, 0.0], [0.0, 5.492, 0.0], [0.0, 0.0, 47.450361]], "positions": [[1.372718, 1.373282, 5.6e-05], [1.372718, 1.373282, 8.062051], [1.372718, 1.373282, 16.124046], [4.118718, 1.372718, 8.061939], [4.118718, 1.372718, 16.123934], [1.373282, 4.119282, 5.6e-05], [1.373282, 4.119282, 8.062051], [1.373282, 4.119282, 16.124046], [4.119282, 4.118718, 8.061939], [4.119282, 4.118718, 16.123934], [5.491936, 8e-06, 2.015499], [5.491936, 8e-06, 10.077494], [5.491936, 8e-06, 18.139489], [2.746064, 2.746008, 2.015499], [2.746064, 2.746008, 10.077494], [2.746064, 2.746008, 18.139489], [1.372718, 1.373282, 4.030942], [1.372718, 1.373282, 12.092937], [1.372718, 1.373282, 20.154932], [4.118718, 1.372718, 4.031053], [4.118718, 1.372718, 12.093048], [4.118718, 1.372718, 20.155043], [1.373282, 4.119282, 4.030942], [1.373282, 4.119282, 12.092937], [1.373282, 4.119282, 20.154932], [4.119282, 4.118718, 4.031053], [4.119282, 4.118718, 12.093048], [4.119282, 4.118718, 20.155043], [6.4e-05, 5.491992, 6.046496], [6.4e-05, 5.491992, 14.108491], [2.745936, 2.745992, 6.046496], [2.745936, 2.745992, 14.108491], [2.745936, 2.745992, 22.170486], [-0.0, -0.0, -0.0], [-0.0, -0.0, 8.061995], [-0.0, -0.0, 16.12399], [2.746, 2.746, 8.061995], [2.746, 2.746, 16.12399], [-0.0, -0.0, 4.030998], [-0.0, -0.0, 12.092993], [-0.0, -0.0, 20.154988], [2.746, 2.746, 4.030998], [2.746, 2.746, 12.092993], [2.746, 2.746, 20.154988], [2.746003, 5.491999, 2.015499], [2.746003, 5.491999, 10.077494], [2.746003, 5.491999, 18.139489], [5.491997, 2.745999, 2.015499], [5.491997, 2.745999, 10.077494], [5.491997, 2.745999, 18.139489], [2.745997, 1e-06, 6.046496], [2.745997, 1e-06, 14.108491], [3e-06, 2.746001, 6.046496], [3e-06, 2.746001, 14.108491], [3e-06, 2.746001, 22.170486], [1.157296, 1.586219, 23.840708], [1.157296, 1.586219, 31.619131], [1.157296, 1.586219, 39.397554], [3.903296, 1.159781, 24.389476], [3.903296, 1.159781, 32.167899], [3.903296, 1.159781, 39.946322], [3.903296, 1.159781, 0.274384], [1.588704, 4.332219, 23.840708], [1.588704, 4.332219, 31.619131], [1.588704, 4.332219, 39.397554], [4.334704, 3.905781, 24.389476], [4.334704, 3.905781, 32.167899], [4.334704, 3.905781, 39.946322], [4.334704, 3.905781, 0.274384], [0.378825, 0.0788, 26.059698], [0.378825, 0.0788, 33.838121], [0.378825, 0.0788, 41.616544], [2.367175, 2.8248, 26.059698], [2.367175, 2.8248, 33.838121], [2.367175, 2.8248, 41.616544], [1.157296, 1.586219, 28.278688], [1.157296, 1.586219, 36.057111], [1.157296, 1.586219, 43.835534], [3.903296, 1.159781, 27.729919], [3.903296, 1.159781, 35.508342], [3.903296, 1.159781, 43.286765], [1.588704, 4.332219, 28.278688], [1.588704, 4.332219, 36.057111], [1.588704, 4.332219, 43.835534], [4.334704, 3.905781, 27.729919], [4.334704, 3.905781, 35.508342], [4.334704, 3.905781, 43.286765], [5.113175, 5.4132, 22.170486], [5.113175, 5.4132, 29.948909], [5.113175, 5.4132, 37.727332], [5.113175, 5.4132, 45.505755], [3.124825, 2.6672, 29.948909], [3.124825, 2.6672, 37.727332], [3.124825, 2.6672, 45.505755], [-0.0, -0.0, 24.115092], [-0.0, -0.0, 31.893515], [-0.0, -0.0, 39.671938], [2.746, 2.746, 24.115092], [2.746, 2.746, 31.893515], [2.746, 2.746, 39.671938], [2.746, 2.746, -0.0], [-0.0, -0.0, 28.004304], [-0.0, -0.0, 35.782727], [-0.0, -0.0, 43.56115], [2.746, 2.746, 28.004304], [2.746, 2.746, 35.782727], [2.746, 2.746, 43.56115], [2.76363, 5.35405, 26.059698], [2.76363, 5.35405, 33.838121], [2.76363, 5.35405, 41.616544], [5.47437, 2.60805, 26.059698], [5.47437, 2.60805, 33.838121], [5.47437, 2.60805, 41.616544], [2.72837, 0.13795, 22.170486], [2.72837, 0.13795, 29.948909], [2.72837, 0.13795, 37.727332], [2.72837, 0.13795, 45.505755], [0.01763, 2.88395, 29.948909], [0.01763, 2.88395, 37.727332], [0.01763, 2.88395, 45.505755]]}, "structure_after_relaxing_A": {"symbols": ["O", "O", "O", "O", "O", "O", "O", "O", "O", "O", "O", "O", "O", "O", "O", "O", "O", "O", "O", "O", "O", "O", "O", "O", "O", "O", "O", "O", "O", "O", "O", "O", "O", "Ta", "Ta", "Ta", "Ta", "Ta", "Ta", "Ta", "Ta", "Ta", "Ta", "Ta", "K", "K", "K", "K", "K", "K", "K", "K", "K", "K", "K", "O", "O", "O", "O", "O", "O", "O", "O", "O", "O", "O", "O", "O", "O", "O", "O", "O", "O", "O", "O", "O", "O", "O", "O", "O", "O", "O", "O", "O", "O", "O", "O", "O", "O", "O", "O", "O", "O", "O", "Nb", "Nb", "Nb", "Nb", "Nb", "Nb", "Nb", "Nb", "Nb", "Nb", "Nb", "Nb", "Nb", "Na", "Na", "Na", "Na", "Na", "Na", "Na", "Na", "Na", "Na", "Na", "Na", "Na"], "cell": [[5.492, 0.0, 0.0], [0.0, 5.492, 0.0], [0.0, 0.0, 47.450361]], "positions": [[1.173206, 1.576146, -0.122529], [1.372718, 1.373282, 8.062051], [1.360891, 1.382902, 16.112414], [4.118718, 1.372718, 8.061939], [4.10771, 1.363524, 16.125886], [1.547927, 4.310617, -0.120371], [1.373282, 4.119282, 8.062051], [1.381208, 4.129206, 16.105626], [4.119282, 4.118718, 8.061939], [4.126413, 4.109609, 16.127318], [5.552346, 0.003889, 2.025867], [5.491936, 8e-06, 10.077494], [5.513591, -0.007403, 18.129712], [2.684193, 2.741401, 2.035366], [2.746064, 2.746008, 10.077494], [2.713634, 2.746558, 18.129036], [1.389171, 1.349481, 4.06952], [1.372718, 1.373282, 12.092937], [1.493204, 1.244999, 20.222512], [4.132771, 1.37775, 4.023882], [4.118718, 1.372718, 12.093048], [4.229124, 1.482769, 20.064316], [1.35789, 4.096709, 4.066525], [1.373282, 4.119282, 12.092937], [1.273364, 4.019522, 20.177523], [4.10824, 4.124153, 4.022224], [4.119282, 4.118718, 12.093048], [3.99943, 4.23116, 20.145683], [-0.009861, 5.48867, 6.052901], [6.4e-05, 5.491992, 14.108491], [2.756075, 2.743686, 6.054905], [2.745936, 2.745992, 14.108491], [2.833413, 2.699118, 22.132355], [0.015039, -0.015811, 0.012632], [0.0, 0.0, 8.061995], [0.000415, 0.000168, 16.116543], [2.746, 2.746, 8.061995], [2.742773, 2.746414, 16.117348], [0.005135, -0.007371, 4.043268], [0.0, 0.0, 12.092993], [-0.006543, 0.001064, 20.140508], [2.743359, 2.737683, 4.039436], [2.746, 2.746, 12.092993], [2.748998, 2.740057, 20.141557], [2.755911, 5.464672, 2.049317], [2.746003, 5.491999, 10.077494], [2.745453, 5.493023, 18.124516], [5.489807, 2.72726, 2.047687], [5.491997, 2.745999, 10.077494], [5.490122, 2.751962, 18.113071], [2.747306, -0.003849, 6.054028], [2.745997, 1e-06, 14.108491], [-0.000389, 2.742332, 6.053937], [3e-06, 2.746001, 14.108491], [-0.000165, 2.747436, 22.114409], [1.148855, 1.629763, 24.089998], [1.157296, 1.586219, 31.619131], [1.14242, 1.582007, 39.396737], [3.920349, 1.190722, 24.281936], [3.903296, 1.159781, 32.167899], [3.869299, 1.115239, 39.936248], [3.936643, 1.203599, 0.090691], [1.663091, 4.41283, 23.895604], [1.588704, 4.332219, 31.619131], [1.603824, 4.328351, 39.395719], [4.357643, 3.931322, 24.302507], [4.334704, 3.905781, 32.167899], [4.36875, 3.860863, 39.935684], [4.2757, 3.962451, 0.094924], [0.322116, -0.002331, 26.076967], [0.378825, 0.0788, 33.838121], [0.350739, 0.089112, 41.609088], [2.463727, 2.885405, 26.0734], [2.367175, 2.8248, 33.838121], [2.393277, 2.838393, 41.607608], [1.141803, 1.594044, 28.246245], [1.157296, 1.586219, 36.057111], [1.087981, 1.671711, 43.765971], [3.869869, 1.105698, 27.732918], [3.903296, 1.159781, 35.508342], [3.86558, 1.155044, 43.334139], [1.633104, 4.342634, 28.302983], [1.588704, 4.332219, 36.057111], [1.655693, 4.417383, 43.768206], [4.405707, 3.839645, 27.80209], [4.334704, 3.905781, 35.508342], [4.370074, 3.901625, 43.335075], [5.339863, 5.51857, 22.132586], [5.11714, 5.411113, 29.95562], [5.113175, 5.4132, 37.727332], [5.244172, 5.471383, 45.506408], [3.126704, 2.629614, 29.959001], [3.124825, 2.6672, 37.727332], [2.988383, 2.727449, 45.502125], [0.066737, -0.084513, 24.119023], [0.0, 0.0, 31.893515], [-0.027623, 0.107935, 39.663258], [2.740708, 2.667644, 24.130481], [2.746, 2.746, 31.893515], [2.772264, 2.854381, 39.661033], [2.769228, 2.719262, 0.009486], [-0.034583, 0.120281, 28.016901], [0.0, 0.0, 35.782727], [0.044037, -0.114645, 43.549164], [2.785337, 2.878103, 28.027039], [2.746, 2.746, 35.782727], [2.7038, 2.630231, 43.543917], [2.745142, 5.398102, 26.010593], [2.76363, 5.35405, 33.838121], [2.752338, 5.350323, 41.638895], [5.527033, 2.671599, 26.059527], [5.47437, 2.60805, 33.838121], [5.484986, 2.60648, 41.638919], [2.814616, -0.00666, 22.090848], [2.716623, 0.19793, 29.959624], [2.72837, 0.13795, 37.727332], [2.823174, -0.023238, 45.540566], [0.036228, 2.935788, 29.946091], [0.01763, 2.88395, 37.727332], [-0.05815, 2.738804, 45.539049]]}}, "run_times": ["r²SCAN relaxation of a strained layer in the DFT code, 4 runs (20 atoms): 20 to 47 s each on 16 vCPUs (AMD EPYC, Intel Xeon).", "r²SCAN bands and permittivity of a strained layer in the DFT code (20 atoms): 62 s on 16 vCPUs (AMD EPYC).", "r²SCAN, HSE06, dielectric-dependent hybrid and spin–orbit levels of a strained layer in the DFT code, 2 runs (20 atoms): 72 to 107 s each on 16 vCPUs (AMD EPYC).", "r²SCAN bands and permittivity of a strained layer in the DFT code (20 atoms): 232 s on 16 vCPUs (AMD EPYC).", "r²SCAN relaxation of the superlattice (120 atoms): 248 s on 16 vCPUs (AMD EPYC)."]}